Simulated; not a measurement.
{"formula": "Ga2CrS4", "space_group": "P-1", "property": "Raman spectrum", "method": {"name": "harmonic modes at Γ, from force constants by displacements in r²SCAN+rVV10", "program": "The DFT code, with our own scripts for the modes and their symmetries", "known_error": "In our tests on 11 magnets with a gap, ten of them with a U, half of 62 measured Raman lines were met within 1.2%, and nine in ten within 3.8%."}, "notes": ["Only a few kinds of bond are examined in naming a mode's motion, so it may also stretch others.", "Scattering by magnons is left out.", "The remaining notes are on the crystal's structure and ground state.", "The crystal's structure is within 0.1 Å of space group C2/m.", "r²SCAN+rVV10 can choose the wrong magnetic order, or give one to a crystal that really has none."], "caution": "The crystal's structure or ground state is in some doubt; see the notes after the results.", "values": {"lines_allowed_by_symmetry": 9, "strongest_line_cm-1": null, "strongest_line_percent_of_area": null, "strongest_line_efficiency_1e-9_per_cm_per_sr": null, "total_efficiency_1e-9_per_cm_per_sr": null, "lines": [{"frequency_cm-1": 41, "symmetry": "Ag", "kinetic_energy_and_motion": "Ga 70%, S 30%"}, {"frequency_cm-1": 46, "symmetry": "Ag", "kinetic_energy_and_motion": "Ga 70%, S 30%"}, {"frequency_cm-1": 110, "symmetry": "Ag", "kinetic_energy_and_motion": "Ga 53%, S 47%"}, {"frequency_cm-1": 180, "symmetry": "Ag", "kinetic_energy_and_motion": "S 96%"}, {"frequency_cm-1": 226, "symmetry": "Ag", "kinetic_energy_and_motion": "S 98%"}, {"frequency_cm-1": 280, "symmetry": "Ag", "kinetic_energy_and_motion": "S 72%, Ga 28%; stretches Ga–S"}, {"frequency_cm-1": 291, "symmetry": "Ag", "kinetic_energy_and_motion": "S 73%, Ga 27%; stretches Ga–S"}, {"frequency_cm-1": 311, "symmetry": "Ag", "kinetic_energy_and_motion": "S 81%, Ga 19%"}, {"frequency_cm-1": 418, "symmetry": "Ag", "kinetic_energy_and_motion": "S 75%, Ga 25%; stretches Ga–S"}], "optical_modes_by_where_symmetry_allows_them": {"Raman": "9Ag", "infrared": "9Au"}}, "structure": {"cell": {"a": 3.61, "b": 3.656, "c": 12.233, "alpha": 93.98, "beta": 90.06, "gamma": 119.01}, "sites": [["Ga", "2i", 0.3655, 0.73, 0.7122], ["Cr", "1a", 0, 0, 0], ["S", "2i", 0.3135, 0.6326, 0.3703], ["S", "2i", 0.3378, 0.6689, 0.8912]], "relaxed_in": "r²SCAN+rVV10", "starting_structure": "a calculated one from the Materials Project"}, "ground_state": {"method": "r²SCAN+rVV10", "program": "dft", "energy_above_hull_meV_per_atom": 62, "magnetic_order": "antiferromagnetic", "kind_of_order_is_decided_in_this_method": false}, "notes_on_the_results": {"notes": ["The lines' areas aren't calculated. The DFT code gives a magnet's only in a GGA, and in PBEsol without a U this one has no gap, or almost none.", "A separate calculation of its harmonic spectrum, by frozen waves, found no imaginary mode at its own wavevectors.", "The remaining notes are on the crystal's structure and ground state.", "The crystal's relaxation began in space group P-3m1 with 7 atoms in the primitive cell, and didn't keep that symmetry.", "Learned potentials relaxed some other structures of this formula and put them higher, and DFT didn't calculate them, so one may still be lower.", "The magnetic order is undecided, since the states that were compared may fill their orbitals differently.", "Calculated moments can open a gap as narrow as this crystal's in one that is really a metal, as r²SCAN's do in TaSe₂, though a real gap may also be wider."]}, "run_times": {"this_property": ["r²SCAN+rVV10 finite-difference Γ-point phonons with their ground state, 2 runs (14 atoms, spin-polarised): 5.8 min (150 k-points) and 21 min (576 k-points) on 16 vCPUs (AMD EPYC).", "PBEsol single point (14 atoms, 36 k-points, spin-polarised): 10 s on 4 vCPUs (AMD EPYC).", "Together these used 7.2 vCPU-hours."]}}